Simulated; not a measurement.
{"property": "charge levels of a point defect", "host": "wurtzite GaN", "formula": "GaN", "space_group": "P6_3mc", "defect": "a vacancy of N", "symbol": "v_N", "method": "The defects' values and the gaps are calculated by DFT, and not measured. The main ones are the hybrid HSE06's, with r²SCAN's beside them where those were obtained. The program is the DFT code, a plane-wave PAW code, at 420 eV, with one mean-value k-point in each supercell. In every functional the cell is held at r²SCAN's lattice, and the host's sites and the distances between them are r²SCAN's. At each charge r²SCAN relaxed many starts in the small cell (sites, bonds made or broken, spins and random moves), and the best of those in the main cell. HSE06 then relaxed the best few at the charges that might be stable, with further starts where a carrier might settle on one atom. Charged cells have Kumagai and Oba's correction (Phys. Rev. B 89, 195205), by our own code, with the static permittivity. Band edges are the perfect crystal's in the same functional, a hybrid's from a coarse mesh plus r²SCAN's change to a fine one, and they aren't shifted to the measured gap. As a check of the size, r²SCAN's lowest structures were relaxed again in the large cell. There is no spin–orbit coupling, dispersion term or vibrational energy. Each run's spin is collinear and fixed. Open shells with no net spin were tried only on dangling bonds in a covalent crystal, or where some moments had turned over by themselves. Holes on separate anions were mostly tried only with parallel spins, so their net spin is undecided.", "known_error": "Against 60 measured levels of pairs, most of them in Si and none a deep one in an oxide, this method's HSE06 missed by 0.09 eV on average and by at most 0.42, so close levels or spins may be in the wrong order, and 14 of the 60 came out metastable or at or beyond a band's edge. Against 18 measured binding energies HSE06 missed by 0.21 eV on average and by at most 0.74, nearly always binding too strongly. Other functionals' values weren't checked against measurements. Levels in wide-gap oxides and nitrides are probably less sure, since they move with the share of exact exchange. The large cell moved about 95% of r²SCAN's levels and bindings by 0.09 eV or less, though it tends to move a layered host's further. Searching 61 defects again, with three times the random moves, found a lower state in HSE06 for 5 of them, by 0.2 to 0.5 eV, and at 7 of 183 stable charges.", "definitions": "Each charge has the lowest sites, shape and spin that were found for it, so a level may join states on unlike sites. Levels are thermodynamic. Stable charges, structures and unlabelled values are HSE06's. A level at or just beyond an edge is of a localised state, and may lie inside the real gap, above all where HSE06's is too narrow. Another functional's values are for the same charges, from its own valence band, and may lie outside its own gap. They're left out where no such state was obtained in it, or its lowest isn't counted. A state isn't counted if a carrier has over 30% of its weight spread on the far half of the atoms, so shallow, hydrogen-like levels are missing, and such a donor or acceptor shows as charged across the gap. Nor is one in which the host breaks down at an extreme charge, by joining its anions with more holes than the parts bring or by further atoms leaving their sites, though most that have a milder charge's shape do count, as do most pairs with v_O at +2. Such states weren't searched in full. A state's energy is its cell's less the perfect cell's, with its electrons exchanged at the valence band's top and no reservoir for its atoms. Its nearest atoms are in Å from its middle. An atom's moment is the spin in its share of the cell, which can be a neighbour's dangling bond's. A small v is a vacancy.", "notes_with_values_in_HSE06_unless_they_name_another_method": [], "band_gap_eV": {"HSE06": 3.2, "r2SCAN": 2.35}, "stable_charges_in_HSE06": [3, 1, 0], "charge_transition_levels": [{"transition": "(+3/+1)", "above_valence_band_eV": {"HSE06": 0.43, "r2SCAN": -0.14, "r2SCAN_in_the_large_cell": -0.13}, "below_conduction_band_in_HSE06_eV": 2.77}, {"transition": "(+1/0)", "above_valence_band_eV": {"HSE06": 3.09, "r2SCAN": 2.42, "r2SCAN_in_the_large_cell": 2.42}, "below_conduction_band_in_HSE06_eV": 0.11}], "levels_of_metastable_charges_between": [{"transition": "(+3/+2)", "above_valence_band_eV": {"HSE06": 0.47, "r2SCAN": -0.13, "r2SCAN_in_the_large_cell": -0.11}, "below_conduction_band_in_HSE06_eV": 2.73}, {"transition": "(+2/+1)", "above_valence_band_eV": {"HSE06": 0.38, "r2SCAN": -0.15, "r2SCAN_in_the_large_cell": -0.14}, "below_conduction_band_in_HSE06_eV": 2.81}], "levels_at_or_just_beyond_an_edge_in_HSE06": [{"transition": "(0/-1)", "above_valence_band_eV": {"HSE06": 3.19, "r2SCAN": 2.61, "r2SCAN_in_the_large_cell": 2.61}, "below_conduction_band_in_HSE06_eV": 0.01}], "states": [{"method": "HSE06", "charge": 3, "stable_for_fermi_levels_eV": [0.0, 0.43], "net_spin_μB": 0, "structure": "A 4-fold site of N is empty.", "energy_eV": {"HSE06": 384.085}, "of_which_Kumagai_Oba_correction_eV": 1.306, "nearest_atoms": ["Ga 0.00 2.24 0.77", "Ga 1.94 -1.12 0.77", "Ga -1.94 -1.12 0.77", "Ga 0.00 0.00 -2.47"]}, {"method": "HSE06", "charge": 2, "stable_for_fermi_levels_eV": null, "net_spin_μB": 1, "structure": "A 4-fold site of N is empty. Its largest moments, in μB, are 0.16 on Ga, 0.16 on Ga, 0.16 on Ga and 0.12 on Ga.", "energy_eV": {"HSE06": 384.554}, "of_which_Kumagai_Oba_correction_eV": 0.556}, {"method": "HSE06", "charge": 1, "stable_for_fermi_levels_eV": [0.43, 3.09], "net_spin_μB": 0, "structure": "A 4-fold site of N is empty.", "energy_eV": {"HSE06": 384.938}, "of_which_Kumagai_Oba_correction_eV": 0.119, "nearest_atoms": ["Ga 1.60 0.93 0.64", "Ga -1.61 0.93 0.65", "Ga 0.00 -1.86 0.65", "Ga 0.00 0.00 -2.01"]}, {"method": "HSE06", "charge": 0, "stable_for_fermi_levels_eV": [3.09, 3.19], "net_spin_μB": 1, "structure": "A 4-fold site of N is empty. Its largest moments, in μB, are 0.16 on Ga, 0.15 on Ga, 0.14 on Ga and 0.13 on Ga.", "energy_eV": {"HSE06": 388.026}, "of_which_Kumagai_Oba_correction_eV": 0, "nearest_atoms": ["Ga 0.00 1.81 0.51", "Ga -1.46 -0.97 0.68", "Ga 1.46 -0.97 0.68", "Ga 0.00 0.11 -1.91"]}, {"method": "HSE06", "charge": -1, "stable_for_fermi_levels_eV": null, "net_spin_μB": 0, "structure": "A 4-fold site of N is empty. Of the host's other atoms, these have drawn together: Ga–Ga from 3.18 to 2.66 Å.", "energy_eV": {"HSE06": 391.215}, "of_which_Kumagai_Oba_correction_eV": 0.206}], "search": {"charges_tried": [-3, -2, -1, 0, 1, 2, 3, 4, 5], "r2SCAN_relaxations_in_the_small_cell": 382, "r2SCAN_relaxations_in_the_main_cell": 25, "HSE06_relaxations": 8}, "host_crystal": {"lattice": "relaxed in r²SCAN", "primitive_cell_Å": ["3.1830 0.0000 0.0000", "-1.5915 2.7566 0.0000", "0.0000 0.0000 5.1833"], "atoms_Å": ["Ga 0.0000 1.8377 0.0001", "Ga 1.5915 0.9189 2.5917", "N 0.0000 1.8377 1.9530", "N 1.5915 0.9189 4.5447"], "static_permittivity_in_r2SCAN_xx_yy_zz": [9.6, 9.6, 10.6], "supercells": {"small": {"atoms": 72, "nearest_image_Å": 9.9}, "main": {"atoms": 156, "nearest_image_Å": 12.6, "matrix": [[3, -1, 1], [-2, -3, 2], [1, -2, -2]], "k_point": [0.23, 0.27, 0.25]}, "large": {"atoms": 312, "nearest_image_Å": 16.4}}}, "run_times": ["search of many r²SCAN relaxations, four at a time, in the small cell, 9 runs (71 atoms): 258 to 1,011 s each on 16 vCPUs (AMD EPYC).", "r²SCAN relaxation, in the main cell, 26 runs: 49 to 262 s each on 8 vCPUs (AMD EPYC).", "HSE06 band edges, in the primitive cell (4 atoms): 11 s on 32 vCPUs (AMD EPYC).", "r²SCAN band edges, in the primitive cell, 2 runs (4 atoms): 6 to 9 s each on 32 vCPUs (AMD EPYC).", "HSE06 relaxation, in the main cell, 9 runs: 6 to 12 s each on one H100.", "r²SCAN relaxation, in the large cell: 58 s on 32 vCPUs (AMD EPYC).", "r²SCAN relaxation, in the large cell, 5 runs: 5 to 8 s each on one H100."]}